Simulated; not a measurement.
{"material": "I4/mmm In(101) on Pmn2₁ TaIrTe₄(001)", "family": "joints between two conductors", "design": {"substrate": "TaIrTe4", "film": "In", "fit": 1}, "method": "One abrupt interface between two stoichiometric slabs in vacuum, at 0 K, with the film strained to the substrate. Indices are on the axes of each space group's standard setting. Each crystal was relaxed beforehand in r²SCAN+rVV10 in VASP. The learned potential PET-MAD ranked its faces and endings, and with D3 chose the arrangement, and but for magnetic metals and some other magnets set the film's thinning and inner displacements and each slab's far face, which DFT holds as they are. r²SCAN+rVV10 in our DFT code (PAW, 480 eV, dipole correction) relaxed up to 6 Å on each side of the interface, and the same atoms of each slab alone, for up to three pairs of endings. The values are those of the pair with the highest work of separation less the cost of its two cuts, which is the potential's less what the bare slabs gain in DFT.", "check_against_measurements": {"summary": "The works were compared with published values for 30 pairs. The 6 pairs of solid elements, whose values rest on estimated surface energies, were 0.27 J/m² off (root mean square), but the 24 of a metal on a carbide, nitride or boride, mostly measured as liquid drops and then raised by 28% (the median by which the solid metals' calculated surface energies exceed their liquids' measured surface tensions), were 1.3 J/m² too high on average, and their differences hardly beat predicting none (1.15 against 1.26 J/m²). The work functions of 41 faces, nearly all of elements, were 0.31 eV off, and 0.11 eV too low on average. Works between other compounds, and the distance, are unchecked. About a fifth of the library was added after this comparison: most of its magnets, ordered alloys and semimetals, every crystal of over 24 atoms, and those with Pr, Nd or a noble gas.", "properties": {"work of separation": {"bar": "missed, with an error in a change of 1.18 J/m², against a bar of 0.45 and 1.44 for predicting no change", "least_change_taken_as_resolved": "1.45 J/m²"}, "contact potential": {"bar": "missed, with an error in a change of 0.41 eV, against a bar of 0.30 and 0.82 for predicting no change", "least_change_taken_as_resolved": "0.45 eV"}}}, "warnings": ["Nothing tests how far the two crystals would react in time, or whether this interface could be grown. Other faces, endings or oxygen contents can give very different values."], "caution": "Some of these results are doubtful; see the notes after them.", "substrate": {"formula": "TaIrTe4", "space_group": "Pmn2_1", "face": "(001)", "cells_in_the_ending": 1, "outer_planes_before_relaxing": "Te₂, Te₂ at 0.6 Å, Ta₂Ir₂ at 2.0 Å", "on_the_relaxed_bare_face": "each element's outermost atom lies at a depth of 0.0 Å for Te, 1.9 Å for Ta and 1.9 Å for Ir", "bare_work_function_eV": 4.56}, "film": {"formula": "In", "space_group": "I4/mmm", "face": "(101)", "cells_in_the_ending": 1, "outer_planes_before_relaxing": "In, In at 2.7 Å", "note": "The lattice lengths are the unstrained crystal's, and the bare levels the strained film's.", "bare_work_function_eV": 3.98}, "fit": "16 cells of In(101) on 3 of TaIrTe₄(001), with [35-3] along [100], in 143.6 Å² and 152 atoms; the film is strained by −1.4% and −4.5% in the plane and +4.8% along its normal", "values": {"work_of_separation_J_per_m2": 0.47, "shortest_distance_across_A": 3.13, "contact_potential_eV": -0.58}, "standard_errors": {}, "definitions": {"work_of_separation_J_per_m2": "The energy to part the interface into two relaxed slabs, with the film still strained.", "shortest_distance_across_A": "The shortest distance between an atom of the substrate and one of the film.", "contact_potential_eV": "The film's work function less the substrate's, on the bare faces that join."}, "search": ["the learned potential PET-MAD, with D3's dispersion, relaxed 32 placings, and has a work of separation of 0.56 J/m² for this one", "TaIrTe₄ ends, before relaxing and in one cell of its face, in Te₂, Te₂ at 0.6 Å, Ta₂Ir₂ at 2.0 Å"], "other_endings": [], "bonding": "shortest distance across 3.13 Å (In–Te, the film's atom first); contacts within 1.17 times their covalent radii and 0.7 Å of both atoms' shortest: In–Te 2.1 per nm² at 3.13–3.20 Å", "structure": {"cell_A": [[-11.451, 0.0, 0.0], [-3.817, -12.539, 0.0], [0.0, 0.0, 38.4]], "symbols": "Te Te Te Te Ta Ir Ir Ta Te Te Te Te Te Te Te Te Ta Ir Ir Ta Te Te Te Te Te Te Te Te Ta Ir Ir Ta Te Te Te Te Te Te Te Te Ta Ir Ir Ta Te Te Te Te Te Te Te Te Ta Ir Ir Ta Te Te Te Te Te Te Te Te Ta Ir Ir Ta Te Te Te Te In In In In In In In In In In In In In In In In In In In In In In In In In In In In In In In In In In In In In In In In In In In In In In In In In In In In In In In In In In In In In In In In In In In In In In In In In In In In In In In In", "substrate_atoms": 72, "positions_from_the_learned_potential_A": [[-9.54, -10.31, 6.86], [-9.54, -3.87, 6.87], [-11.45, -7.13, 7.31], [-11.45, -0.83, 7.44], [-11.45, -9.69, 8.74], [-11.45, -3.2, 8.69], [-9.54, -12.13, 8.84], [-9.54, -5.64, 8.84], [-9.55, -1.97, 10.06], [-9.54, -8.2, 10.24], [-11.45, -11.5, 10.67], [-11.45, -5.0, 10.72], [-11.43, -2.25, 13.46], [-11.46, -8.71, 13.59], [-9.54, -5.47, 14.03], [-9.55, -11.73, 14.09], [-9.54, -2.89, 15.36], [-9.55, -9.36, 15.41], [-11.46, -0.44, 15.47], [-11.49, -6.92, 15.54], [-11.45, -10.63, 16.77], [-11.46, -4.33, 16.9], [-9.54, -1.08, 17.29], [-9.55, -7.54, 17.4], [-5.72, -10.31, 6.86], [-5.73, -3.87, 6.87], [-7.63, -7.13, 7.31], [-7.63, -0.83, 7.44], [-7.63, -9.69, 8.74], [-7.64, -3.2, 8.69], [-5.72, -12.13, 8.84], [-5.72, -5.64, 8.84], [-5.73, -1.97, 10.06], [-5.72, -8.2, 10.24], [-7.63, -11.5, 10.67], [-7.63, -5.0, 10.72], [-7.64, -2.26, 13.47], [-7.65, -8.71, 13.57], [-5.7, -5.49, 14.0], [-5.73, -11.73, 14.08], [-5.72, -2.91, 15.33], [-5.73, -9.36, 15.39], [-7.64, -0.44, 15.47], [-7.61, -6.93, 15.53], [-7.65, -10.62, 16.75], [-7.61, -4.37, 16.88], [-5.72, -1.1, 17.26], [-5.71, -7.58, 17.41], [-13.36, -10.31, 6.86], [-1.91, -3.87, 6.87], [-3.82, -7.13, 7.31], [-3.82, -0.83, 7.44], [-3.81, -9.69, 8.74], [-3.82, -3.2, 8.69], [-13.36, -12.13, 8.84], [-1.9, -5.64, 8.84], [-1.91, -1.97, 10.06], [-13.36, -8.2, 10.24], [-3.81, -11.5, 10.67], [-3.81, -5.0, 10.72], [-3.82, -2.25, 13.45], [-3.81, -8.72, 13.58], [-1.9, -5.46, 13.99], [-13.36, -11.73, 14.1], [-1.9, -2.88, 15.33], [-13.37, -9.36, 15.41], [-3.82, -0.44, 15.46], [-3.78, -6.93, 15.54], [-3.84, -10.62, 16.76], [-3.8, -4.35, 16.86], [-1.92, -1.07, 17.26], [-13.35, -7.58, 17.45], [-8.88, -0.19, 31.54], [-14.47, -12.23, 28.76], [-13.14, -10.94, 25.97], [-8.98, -0.38, 23.18], [-8.65, -2.22, 20.44], [-11.74, -9.59, 31.54], [-13.52, -9.09, 28.76], [-12.18, -7.8, 25.97], [-11.89, -9.84, 23.16], [-11.39, -11.48, 20.1], [-10.79, -6.46, 31.54], [-12.56, -5.96, 28.76], [-11.23, -4.67, 25.97], [-10.86, -6.65, 23.27], [-10.49, -8.47, 20.45], [-9.83, -3.32, 31.54], [-11.61, -2.83, 28.76], [-10.27, -1.53, 25.97], [-10.0, -3.51, 23.18], [-9.56, -5.37, 20.54], [-0.53, -0.97, 31.54], [-2.3, -0.47, 28.76], [-4.79, -11.72, 25.97], [-0.66, -1.19, 23.21], [-11.74, -3.17, 19.88], [-3.39, -10.38, 31.54], [-5.17, -9.88, 28.76], [-3.83, -8.59, 25.97], [-3.56, -10.59, 23.17], [-14.59, -12.5, 20.48], [-2.44, -7.24, 31.54], [-4.21, -6.74, 28.76], [-2.88, -5.45, 25.97], [-2.5, -7.45, 23.22], [-13.65, -9.29, 20.37], [-1.48, -4.11, 31.54], [-3.26, -3.61, 28.76], [-1.92, -2.32, 25.97], [-1.61, -4.26, 23.09], [-12.7, -6.12, 20.49], [-3.63, -1.76, 31.54], [-5.41, -1.26, 28.76], [-7.89, -12.5, 25.97], [-3.76, -1.94, 23.25], [-3.51, -3.87, 19.91], [-6.49, -11.16, 31.54], [-8.27, -10.66, 28.76], [-6.93, -9.37, 25.97], [-6.64, -11.31, 23.1], [-2.45, -0.82, 20.49], [-5.54, -8.03, 31.54], [-7.31, -7.53, 28.76], [-5.98, -6.23, 25.97], [-5.63, -8.22, 23.23], [-5.16, -10.14, 20.03], [-4.58, -4.89, 31.54], [-6.36, -4.39, 28.76], [-5.03, -3.1, 25.97], [-4.66, -5.01, 23.13], [-4.36, -6.87, 20.57], [-6.73, -2.54, 31.54], [-8.51, -2.04, 28.76], [-7.17, -0.75, 25.97], [-6.87, -2.74, 23.2], [-6.61, -4.56, 19.87], [-9.59, -11.95, 31.54], [-11.37, -11.45, 28.76], [-10.04, -10.15, 25.97], [-9.7, -12.11, 23.12], [-5.56, -1.47, 20.49], [-8.64, -8.81, 31.54], [-10.42, -8.31, 28.76], [-9.08, -7.02, 25.97], [-8.78, -9.01, 23.22], [-8.21, -10.8, 20.02], [-7.69, -5.68, 31.54], [-9.46, -5.18, 28.76], [-8.13, -3.88, 25.97], [-7.73, -5.8, 23.23], [-7.38, -7.72, 20.59]], "relaxed_positions_A": [[-9.54, -10.31, 6.86], [-9.54, -3.87, 6.87], [-11.45, -7.13, 7.31], [-11.45, -0.83, 7.44], [-11.45, -9.69, 8.74], [-11.45, -3.2, 8.69], [-9.54, -12.13, 8.84], [-9.54, -5.64, 8.84], [-9.55, -1.97, 10.06], [-9.54, -8.2, 10.24], [-11.45, -11.5, 10.67], [-11.45, -5.0, 10.72], [-11.42, -2.23, 13.48], [-11.43, -8.72, 13.61], [-9.53, -5.47, 14.08], [-9.54, -11.74, 14.13], [-9.52, -2.88, 15.38], [-9.53, -9.38, 15.43], [-11.44, -0.44, 15.49], [-11.48, -6.95, 15.56], [-11.44, -10.63, 16.79], [-11.45, -4.34, 16.9], [-9.52, -1.09, 17.34], [-9.54, -7.58, 17.43], [-5.72, -10.31, 6.86], [-5.73, -3.87, 6.87], [-7.63, -7.13, 7.31], [-7.63, -0.83, 7.44], [-7.63, -9.69, 8.74], [-7.64, -3.2, 8.69], [-5.72, -12.13, 8.84], [-5.72, -5.64, 8.84], [-5.73, -1.97, 10.06], [-5.72, -8.2, 10.24], [-7.63, -11.5, 10.67], [-7.63, -5.0, 10.72], [-7.62, -2.25, 13.49], [-7.62, -8.73, 13.59], [-5.69, -5.48, 14.05], [-5.71, -11.74, 14.12], [-5.71, -2.89, 15.36], [-5.71, -9.38, 15.41], [-7.62, -0.45, 15.5], [-7.6, -6.95, 15.56], [-7.62, -10.62, 16.79], [-7.6, -4.38, 16.9], [-5.71, -1.09, 17.31], [-5.69, -7.6, 17.44], [-13.36, -10.31, 6.86], [-1.91, -3.87, 6.87], [-3.82, -7.13, 7.31], [-3.82, -0.83, 7.44], [-3.81, -9.69, 8.74], [-3.82, -3.2, 8.69], [-13.36, -12.13, 8.84], [-1.9, -5.64, 8.84], [-1.91, -1.97, 10.06], [-13.36, -8.2, 10.24], [-3.81, -11.5, 10.67], [-3.81, -5.0, 10.72], [-3.8, -2.23, 13.47], [-3.8, -8.73, 13.6], [-1.89, -5.45, 14.03], [-13.34, -11.74, 14.13], [-1.89, -2.87, 15.35], [-13.35, -9.38, 15.42], [-3.8, -0.44, 15.49], [-3.77, -6.95, 15.56], [-3.81, -10.63, 16.79], [-3.78, -4.36, 16.88], [-1.9, -1.08, 17.3], [-13.34, -7.62, 17.47], [-9.21, -0.48, 31.81], [-14.8, -12.52, 29.02], [-13.47, -11.23, 26.23], [-9.04, -0.34, 23.37], [-8.7, -2.31, 20.58], [-12.07, -9.89, 31.81], [-13.85, -9.39, 29.02], [-12.51, -8.09, 26.23], [-11.93, -9.79, 23.36], [-11.43, -11.67, 20.41], [-11.12, -6.75, 31.81], [-12.89, -6.25, 29.02], [-11.56, -4.96, 26.23], [-10.91, -6.59, 23.47], [-10.48, -8.57, 20.66], [-10.16, -3.62, 31.81], [-11.94, -3.12, 29.02], [-10.6, -1.82, 26.23], [-10.04, -3.47, 23.33], [-9.58, -5.42, 20.65], [-0.86, -1.27, 31.81], [-2.63, -0.77, 29.02], [-5.12, -12.01, 26.23], [-0.71, -1.1, 23.44], [-11.74, -3.24, 19.89], [-3.72, -10.67, 31.81], [-5.5, -10.17, 29.02], [-4.16, -8.88, 26.23], [-3.59, -10.52, 23.32], [-14.62, -12.49, 20.59], [-2.77, -7.54, 31.81], [-4.54, -7.04, 29.02], [-3.21, -5.74, 26.23], [-2.55, -7.36, 23.44], [-13.61, -9.32, 20.53], [-1.81, -4.4, 31.81], [-3.59, -3.9, 29.02], [-2.26, -2.61, 26.23], [-1.61, -4.19, 23.13], [-12.66, -6.2, 20.61], [-3.96, -2.05, 31.81], [-5.74, -1.55, 29.02], [-8.22, -12.8, 26.23], [-3.82, -1.9, 23.45], [-3.47, -3.98, 19.97], [-6.82, -11.45, 31.81], [-8.6, -10.95, 29.02], [-7.26, -9.66, 26.23], [-6.68, -11.28, 23.26], [-2.41, -0.9, 20.64], [-5.87, -8.32, 31.81], [-7.64, -7.82, 29.02], [-6.31, -6.53, 26.23], [-5.7, -8.16, 23.46], [-5.23, -10.11, 20.4], [-4.91, -5.18, 31.81], [-6.69, -4.68, 29.02], [-5.36, -3.39, 26.23], [-4.67, -4.95, 23.25], [-4.36, -6.93, 20.71], [-7.06, -2.83, 31.81], [-8.84, -2.33, 29.02], [-7.5, -1.04, 26.23], [-6.92, -2.71, 23.36], [-6.63, -4.63, 19.94], [-9.92, -12.24, 31.81], [-11.7, -11.74, 29.02], [-10.37, -10.44, 26.23], [-9.76, -12.09, 23.32], [-5.54, -1.63, 20.61], [-8.97, -9.1, 31.81], [-10.75, -8.6, 29.02], [-9.41, -7.31, 26.23], [-8.83, -8.98, 23.43], [-8.28, -10.95, 20.28], [-8.02, -5.97, 31.81], [-9.79, -5.47, 29.02], [-8.46, -4.17, 26.23], [-7.75, -5.76, 23.36], [-7.42, -7.76, 20.73]], "largest_force_eV_per_A": 0.138}, "notes_on_the_results": {"warnings": ["TaIrTe₄ has few states at its Fermi level, which its faces, strain or doping can therefore move, and it's calculated without spin–orbit coupling.", "The calculated cell of In differs in shape from its measured one by over 5%, so the fit and the strains may not be the real crystal's."]}, "run_times": ["structure search with the learned potential PET-MAD and D3 (152 atoms): 92 s on 16 vCPUs (Intel Xeon).", "r²SCAN+rVV10 relaxation of a slab in our DFT code, 3 runs (72 to 152 atoms): 81 to 1,135 s each on 16 vCPUs (AMD EPYC).", "r²SCAN+rVV10 single point of a slab in our DFT code, 2 runs (80 to 152 atoms): 106 to 450 s each on 60 vCPUs (AMD EPYC).", "r²SCAN+rVV10 single point of a slab in our DFT code (72 atoms): 105 s on 16 vCPUs (AMD EPYC)."]}